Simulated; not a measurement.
{"formula": "CrH2", "space_group": "I4/mmm", "property": "magnetic ground state among collinear orders", "method": {"name": "r²SCAN", "program": "dft", "known_error": "On metals of V to Ni other than oxides and halides in our tests, it told rightly whether a magnet has a net moment or is an antiferromagnet in 82 of 96, made strong magnets' net moments 14% too large on average, and gave moments to 13 of 22 that have no magnetic order. Its competing phases and elements may have used one too. Put on one zero, their energies agreed within 0.13 meV per atom in nine of ten, but about one magnetic run in fifty ended in another state."}, "notes": ["The moments are spins alone, and a site's is that within a sphere whose radius is about 0.4 of its atom's shortest bond.", "r²SCAN can give a metal moments that are too large, or that the real one lacks, and can choose the wrong order."], "caution": "Some of these results are doubtful; see the notes after them.", "structure": {"cell": {"a": 3.12, "c": 4.142}, "sites": [["Cr", "2a", 0, 0, 0], ["H", "4d", 0, 0.5, 0.25]], "relaxed_in": "r²SCAN", "starting_structure": "a calculated one from the Materials Project"}, "values": {"magnetic_order": "antiferromagnetic", "kind_of_order_is_decided_in_this_method": true, "net_moment_μB_per_formula_unit": 0.0, "site_moments_μB": {"Cr": [2.45, -2.45]}, "list_of_orders": [{"order": "parallel spins", "energy_meV_per_magnetic_atom": 0}, {"order": "the ground state's order (spins opposed in 2/3 of the Cr–Cr pairs at 3.07 Å and none at 4.34 Å)", "energy_meV_per_magnetic_atom": 18.3}, {"order": "spins opposed in 1/4 of the Cr–Cr pairs at 3.07 Å and half at 4.34 Å", "energy_meV_per_magnetic_atom": 31}, {"order": "spins opposed in half of the Cr–Cr pairs at 3.07 Å and all at 4.34 Å", "energy_meV_per_magnetic_atom": 75}]}, "ground_state": {"method": "r²SCAN", "program": "dft", "energy_above_hull_meV_per_atom": 0}, "notes_on_the_results": {"notes": ["By their coarse meshes of k-points, the list's energies can be several meV off.", "The crystal's relaxation began in space group Fm-3m with 3 atoms in the primitive cell, and didn't keep that symmetry.", "Spins are opposed in all of the Cr–Cr pairs at 3.03 Å and in none at 3.12 Å. The spins form alternating (001) layers, 2.1 Å apart. In the usual cubic axes of the undistorted crystal, they are (100) layers.", "This is the lowest state found from seven collinear starts. The list's distances and energies, per Cr, are from rougher runs with fewer k-points, on the structure relaxed from parallel spins. With the two compared states relaxed and with the full k-points, this state lies 8.7 meV per Cr below parallel spins. The list leaves out further states, from +88 up.", "This order ends lower than in the list, after a relaxation that strains the crystal by up to 4.6%."]}}